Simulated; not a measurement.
{"formula": "CaPtZn4", "space_group": "F-43m", "property": "spin–orbit splittings at the band edges", "method": {"name": "r²SCAN with spin–orbit coupling", "program": "dft", "known_error": "In our tests on 11 semiconductors with no atom heavier than tellurium, r²SCAN's split-off energies were typically 5% under the measured ones (in Carrier and Wei, arXiv:cond-mat/0403409), while its gaps are usually too narrow, and its spin splittings have had only one test against measurement (Sakano et al., arXiv:1205.3005)."}, "notes": ["The bands, and so the gap, were made self-consistent with spin–orbit coupling, with no atom moved.", "The remaining notes are on the crystal's structure and ground state.", "In an intermetallic compound, boride, carbide or silicide of a transition metal, the gap in r²SCAN can be too wide as well as too narrow."], "values": {"r²SCAN_gap_without_the_coupling_eV": 0.08, "r²SCAN_gap_with_the_coupling_eV": 0.13, "valence_top_at": "W", "conduction_bottom_at": "X", "valence_spin_splitting_meV": 19, "conduction_spin_splitting_meV": 0, "conduction_spin_splitting_coefficient_α_eV_Å": 0.15}, "structure": {"cell": {"a": 7.196}, "sites": [["Ca", "4a", 0, 0, 0], ["Pt", "4c", 0.25, 0.25, 0.25], ["Zn", "16e", 0.6238, 0.6238, 0.6238]], "relaxed_in": "r²SCAN", "starting_structure": "a calculated one from the Alexandria database"}, "ground_state": {"method": "r²SCAN", "program": "dft", "energy_above_hull_meV_per_atom": 37, "magnetic_order": "none"}, "notes_on_the_results": {"notes": ["Without the coupling, neither edge is a threefold level that lies clear of the other bands, so no split-off energy is given.", "Spins at the valence edge: the band's two branches lie 19 meV apart. The edge is a valley away from the k-points at which time reversal makes them meet, so it has no linear coefficient.", "Spins at the conduction edge: the band's two branches lie within 1 meV of each other. Near X they part by 2αk, with a linear coefficient α of 0.15 eV Å across [1 0 0] and next to nothing along it. The spins turn the opposite way to k as k goes round the point, in Dresselhaus's pattern. Their component along any one axis makes up at most 50% of their squared length, with each direction of k weighted by its splitting squared. The points that are equivalent to it, or nearly, have other axes, and over them all the share is 33%. Rashba's pattern makes up 0% of the spins' squared length, with the same weights."]}, "run_times": {"this_property": ["r²SCAN+SOC single point with band energies (6 atoms, 7×7×7 k-mesh, with a search for the band edges over many further k-points): 9 s on 16 vCPUs (AMD EPYC)."]}}